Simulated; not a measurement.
{"formula": "WPd2Pt3", "space_group": "P2/m", "property": "optical response and colour of a metal", "method": {"name": "r²SCAN", "program": "dft", "known_error": "In our tests on 21 metals, its reflectance near 633 nm missed the measured one by 4 percentage points in the median, but by 19 to 28 in copper, TiN and AuAl₂, and in an earlier test by 38 in VN."}, "notes": ["The spectrum is that of independent particles, without local fields or spin–orbit coupling. The free electrons' damping isn't calculated, but taken as 0.1 eV. The transitions between bands are smeared by 0.1 eV, and their lifetimes, which would smooth peaks and dips, are left out.", "A reflectance is a flat surface's at normal incidence, and the colour is that of its mirror reflection in daylight. They and ε are means over polarisations. The film is free-standing and has that mean ε, and the sunlight is AM1.5G. The sphere is far smaller than the wavelength, and a value for a range is a mean over photon energy.", "The lowest plasmon is taken as the first energy at which ε₁ rises through zero with an ε₂ under 2, or under 5 if that zero is sharp."], "structure": {"cell": {"a": 4.843, "b": 2.768, "c": 6.771, "beta": 91}, "sites": [["W", "1a", 0, 0, 0], ["Pd", "2m", 0.3305, 0, 0.3307], ["Pt", "1e", 0.5, 0.5, 0], ["Pt", "2n", 0.1577, 0.5, 0.6745]], "relaxed_in": "r²SCAN", "starting_structure": "a calculated one from the Alexandria database"}, "values": {"unscreened_plasma_energy_of_free_electrons_eV": 5.66, "least_unscreened_plasma_energy_over_polarisations_eV": 3.46, "polarisation_of_plasmon_and_onset": "in the direction in which the crystal conducts best", "lowest_plasmon_eV": null, "interband_onset_eV": null, "reflectance_percent": {"450 nm": 67, "550 nm": 68, "633 nm": 68, "650 nm": 68}, "permittivity_at_633_nm": {"ε1": -7.8, "ε2": 33}, "interband_ε2": {"0.5 eV": 115, "0.75 eV": 77, "1 eV": 59, "1.25 eV": 45, "1.5 eV": 38, "2 eV": 33, "3 eV": 17, "5 eV": 6.7}, "plasmonic_quality_−ε1/ε2_at_633_nm": 0.24, "colour_CIELAB": {"L*": 86, "a*": 0, "b*": 1, "C*": 1}, "sunlight_absorbed_by_an_opaque_piece_percent": 28, "daylight_through_a_10_nm_film_percent": 13, "width_of_hyperbolic_range_eV": 0.0, "absorption_of_a_small_sphere_in_water_um2_per_um3": {"400 to 700 nm": 10, "700 to 1350 nm": 2.8}, "mean_interband_ε2_from_800_to_2500_nm": 63}, "ground_state": {"method": "r²SCAN", "program": "dft", "energy_above_hull_meV_per_atom": 46, "magnetic_order": "none"}, "notes_on_the_results": {"notes": ["The free electrons' plasma energy is 5.66 eV (7.3 along b, 5.5 along a and 3.5 perpendicular to the ab plane). The plasmon is given for light polarised in the direction in which the crystal conducts best. That polarisation's ε₁ first rises through zero at 9.00 eV, but with an ε₂ of 3.3 that is too damped to count as a plasmon. With such a loss a zero counts only if its width is under a fifth of its energy, and this one's width is 6.88 eV. That polarisation has no plasmon up to 24 eV.", "For light polarised in the direction in which the crystal conducts best, the ε₂ of the transitions between bands is already over 1 at 0.3 eV, the lowest energy that is looked at, so no onset is given.", "At 633 nm, by axis, ε is −19 + 24i along b, −9.6 + 27i at 18° from a and 4.7 + 47i at 19° from c. Depending on the polarisation, the reflectance runs from 65 to 73%, a contrast of 8 points.", "The absorption of a small sphere of it in water has no strong, clear peak between 0.5 and 5 eV, but rises to 79 μm² per μm³ by 5 eV. The sphere's plasmon needs ε₁ near −3.5 and a small ε₂.", "From 0.41 eV to 2.03 eV, ε₁ is negative for one polarisation and positive for another. But to count as hyperbolic it has to be larger in size than ε₂ in both, and no such range is 0.05 eV wide. Within that stretch it comes nearest at 0.66 eV, where ε is −136 + 107i along b and 28 + 81i nearly perpendicular to the ab plane."]}, "run_times": {"this_property": ["r²SCAN single point with independent-particle optics (6 atoms, 630 k-points, 315-point k-mesh for the optics, 114 bands, k·p interpolation between the k-points): 2.5 min on 4 vCPUs (Intel Xeon)."]}}